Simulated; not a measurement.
{"step": "Ru(cymene)(chd)* → Ru(cymene)* + chd*", "covered_by": "CO*, 10 in the cell, or 5.9 a nm²", "abbreviations": {"cymene": "p-cymene, C10H14", "chd": "1,3-cyclohexadiene, C6H8"}, "face": "Ru(10-15)", "about": "Part of a network of reactions for the thermal atomic layer deposition of Ru on itself. The slab was cut from the crystal at rev-vdW-DF2's lattice (a = 2.711, c = 4.276 Å), and is 7.2 Å thick, with its lowest 50% of atoms held. It has narrow (0001) terraces, between steps of both close-packed sorts. In rev-vdW-DF2's tests of this slab with Cl, CO and an adatom, a finer k-mesh than the energies' moved an energy of adsorption by up to 0.01 eV (0.6%), a wider cell (where the site was the same) by 0.01 eV (0.6%), and more held layers by 0.13 eV (7.0%), where the percentages are of those energies' mean size.", "method": "Plane-wave PAW DFT in our DFT code. rev-vdW-DF2 made the structures and vibrations, from starts that learned potentials proposed, and r²SCAN+rVV10, optB88-vdW and RPBE are single points on those structures. optB88-vdW is close kin to rev-vdW-DF2, so their agreement shows little. RPBE has no dispersion, so it binds large fragments too weakly, to the slab and to each other. A star marks what is adsorbed. Energies are electronic, with no zero-point energy unless they say so. PET-MAD ran with D3 dispersion. The slab is Ru100, with its lowest 50 atoms held, in a cell of 1.69 nm² by 25 Å, with a dipole correction. Its k-mesh is 2×2 shifted for structures and 2×2 shifted for energies, which are extrapolated from a Gaussian smearing of 0.2 eV. Each energy had a search for lower electronic states. rev-vdW-DF2's also tested for a magnet, and the other methods have spin only where it found one. In a bond or a structure the slab's atoms are marked (s) and the layer's (l), and z is from the slab's highest atom under the layer alone. Atoms count as bonded within 1.22 times the sum of their covalent radii plus 0.1 Å, and hollows of different stacking aren't told apart. Wavenumbers are with the slab held still, so by the reduced mass the stretch of a bond to one of its atoms is too low, by up to about half where that atom is much the lighter. The layer is held still too, so the stretch of a heavy atom's bond to one of its light atoms can be several times too low. The layer's copies are spectators, and whatever the equation names is added to them. Every structure has that same count, which stay whole on the slab but are arranged anew, and its energy is taken against the layer alone, as its own search arranged it, which needn't be the lowest way. What is added can squeeze the spectators into the rest of a small cell, which can cost more than on a wide face at this coverage. Only a metal atom that is added, bare or in a complex, may bond to spectators, and not if one of its ligands is their like. Any other bond to one counts as another species, and so as another step. Whether such a layer would form, or last at a process's temperature, isn't tested here. Each reactant and product is at its lowest found, in a cell of its own with the whole layer. But Ru(cymene)(chd)* was sought by landing the free molecule, so a lower form may lie behind a barrier. A path may pass through such a form, and the values still count from the given one.", "the_layer_alone_in_rev-vdW-DF2": {"copies_by_their_bonds": {"C to 2 Ru": 10}}, "search": "The learned potential PET-MAD began 32 scans, tried tops in 96 further arrangements of the spectators, and refined the lowest. DFT tried 3 of its lowest paths, and a lower one may exist. Moves between sites, of the spectators too, are taken to be faster than the step.", "known_errors": ["Against 15 barriers of small molecules on Ru, Rh, Ir and NiAl, derived from measurements (three are those of functionals that match molecular beams, one of them RPBE), the mean absolute error was 0.41 eV (46% of the mean size) in rev-vdW-DF2, 0.50 (55%) in r²SCAN+rVV10, 0.35 (39%) in optB88-vdW and 0.16 (18%) in RPBE. On average rev-vdW-DF2 put the 7 from the gas 0.56 eV (77%) too low, the 5 splittings on the surface 0.29 eV (31%) too low and the 3 recombinations 0.28 eV (22%) too high. In rev-vdW-DF2, 29 differences between them of over 0.2 eV (0.87 on average) were 58% off, and 86% had the right sign. So rev-vdW-DF2 missed our pass mark (0.2 eV and 25%, with differences under 50% off and 85% right in sign). RPBE met it. Trends between faces are barely tested. No measured case had a halogen, a precursor or a large ligand, or was on Mo or a silicide.", "In all 26 whole reactions that were checked against tabulated enthalpies (of metal halides, carbonyls and RuO₄), all four methods put the way from the gaseous precursor to the film too far uphill, by a mean 1.6 to 1.9 eV a molecule (47% to 57% of the mean size). Their spread doesn't show this error, and how it's shared among the steps is unknown.", "That check is of clean faces. Among spectators only two values were checked, water's binding among O on Ru and CO's barrier to burning among O on Rh (with 0.44 of a layer, against the measured 0.5), and the mean absolute error was 0.18 eV (20% of the mean size) in rev-vdW-DF2, 0.33 (37%) in r²SCAN+rVV10, 0.18 (21%) in optB88-vdW and 0.27 (30%) in RPBE. These are too few for a pass.", "A lower arrangement may exist. A fragment that is no step's reactant has seldom had such a start.", "Of 161 random states and tops on covered faces, a search twice as long from another seed found one lower by over 0.1 eV for 29 (18%), by 1.12 eV at most, and only a higher one for 25. It found one for 1 of the 2 that had none.", "In 14 random cases with no spin in the narrower cells, VASP's r²SCAN+rVV10 gave the saddles' heights over their two ends within 0.008 eV of this program's on average (1.0% of their mean size), and 0.04 eV at worst."], "outcome": "The top is a saddle that was converged on DFT's forces, with a negative curvature along its mode. DFT relaxations from its two sides gave the structures before and after it. Those could stop at 0.05 eV/Å, so either may be a shelf and no true minimum.", "top_above_the_reactants_eV": {"covered": {"rev-vdW-DF2": 0.5, "r²SCAN+rVV10": 0.66, "optB88-vdW": 0.59, "RPBE": 0.36, "range": "0.30 eV, 57% of their mean size (0.16 eV without RPBE)"}, "clean": {"rev-vdW-DF2": 0.48, "r²SCAN+rVV10": 0.54, "optB88-vdW": 0.39, "RPBE": 0.23}}, "top_above_the_free_molecule_eV": {"covered": {"rev-vdW-DF2": -3.76, "r²SCAN+rVV10": -4.58, "optB88-vdW": -3.66, "RPBE": 1.67, "range": "6.25 eV, 183% of their mean size (0.92 eV without RPBE)", "signs": "differ, but only by RPBE's"}, "clean": {"rev-vdW-DF2": -5.18, "r²SCAN+rVV10": -5.86, "optB88-vdW": -5.12, "RPBE": -1.82}}, "rise_of_the_top_from_the_clean_face_eV": {"rev-vdW-DF2": 1.42, "r²SCAN+rVV10": 1.28, "optB88-vdW": 1.45, "RPBE": 3.5, "range": "2.22 eV, 116% of their mean size (0.17 eV without RPBE)", "signs": "agree"}, "rates": {"about": "By transition-state theory, at kT/h over the highest in free energy of the top and the two sides, with no tunnelling, diffusion or count of equivalent paths. Where two fragments meet, a constant is per site, and is to be multiplied by both coverages. The adsorbate's atoms vibrate harmonically on a rigid slab, with imaginary modes and those under 50 cm⁻¹ raised to that, which understates the entropy of what is loosely bound. They leave out the layer's own vibrations and the entropy of its arrangements. The products apart have no energy here, so no rise to them is counted.", "°C": [200, 300, 400], "forward": {"rev-vdW-DF2_zero_point_change_to_the_top_eV": 0.02, "rev-vdW-DF2_prefactor_over_the_top_at_300_°C_per_s": "2.4e+13", "log10_rate_constant_per_s": {"rev-vdW-DF2": [7.7, 8.7, 9.5], "r²SCAN+rVV10": [6.0, 7.4, 8.3], "optB88-vdW": [6.8, 8.0, 8.8], "RPBE": [9.2, 10.0, 10.5], "range": [3.2, 2.6, 2.2], "range_without_RPBE": [1.7, 1.3, 1.2]}}, "from_the_gas": {"about": "Of an ideal gas that is trapped at every collision, and then either leaves or takes this step, on 15 sites a nm². It assumes a free way to where the path begins, which may be a ready hole in the layer, so the real chance may be orders of magnitude lower.", "collisions_per_site_and_s_at_10_Pa": [4500.0, 4100.0, 3800.0], "log10_chance_per_collision_if_the_way_in_is_free": {"rev-vdW-DF2": [0.0, 0.0, 0.0], "r²SCAN+rVV10": [0.0, 0.0, 0.0], "optB88-vdW": [0.0, 0.0, 0.0], "RPBE": [-24.9, -21.8, -19.5], "range": [24.9, 21.8, 19.5], "range_without_RPBE": [0.0, 0.0, 0.0]}}}, "in_rev-vdW-DF2": {"apart": {"Ru(cymene)(chd)*": "Ru to 5 Ru; C to 1 Ru (×9)"}, "along_the_path": {"before": {"eV_against_the_top_on_the_structures_mesh": -0.28, "parting_Ru1–C38_Å": 2.19, "bonded": "Ru to 5 Ru; C to 1 Ru (×6); C to 2 Ru (×2)"}, "top": {"eV_against_the_top_on_the_structures_mesh": 0.0, "parting_Ru1–C38_Å": 2.6, "bonded": "Ru to 5 Ru; C to 1 Ru (×6); C to 2 Ru"}, "after": {"eV_against_the_top_on_the_structures_mesh": -0.35, "parting_Ru1–C38_Å": 4.03, "bonded": "Ru to 5 Ru; C to 1 Ru (×5); C to 2 Ru"}}, "at_the_top": {"bonds_to_the_slab_Å": {"Ru1–Ru(s)": [2.58, 2.61, 2.61, 2.69, 2.74], "C6–Ru(s)": [2.19], "C7–Ru(s)": [2.47], "C9–Ru(s)": [2.2], "C11–Ru(s)": [2.34], "C24–Ru(s)": [2.44], "C28–Ru(s)": [2.24, 2.41], "C30–Ru(s)": [2.12]}, "own_bonds_Å": {"C2–C6": 1.5, "C6–C7": 1.45, "C7–C9": 1.44, "C9–C11": 1.42, "C11–C12": 1.51, "C12–C14": 1.52, "C12–C18": 1.54, "Ru1–C22": 2.19, "C11–C22": 1.44, "C6–C24": 1.44, "C22–C24": 1.45, "C26–C28": 1.47, "C28–C30": 1.46, "C30–C32": 1.5, "C32–C35": 1.53, "C26–C38": 1.38, "C35–C38": 1.5}, "bader_charge_e": 0.01, "bader_charges_e": {"Ru1": 0.2, "C2": 0.03, "C6": -0.07, "C7": -0.13, "C9": -0.11, "C11": -0.08, "C12": 0.07, "C14": 0.02, "C18": 0.03, "C22": -0.12, "C24": -0.12, "C26": -0.07, "C28": -0.21, "C30": -0.13, "C32": 0.05, "C35": 0.04, "C38": -0.1}, "work_function_eV": {"the_layer_alone": 6.59, "with_it": 4.93}, "wavenumbers_cm-1": "61i 65 81 88 94 97 111 129 145 149 157 168 185 203 208 218 228 250 258 276 279 300 328 346 354 367 429 439 463 492 504 508 524 533 567 633 656 666 699 746 771 781 784 840 854 857 872 875 884 903 912 919 936 947 972 981 988 1007 1010 1042 1052 1089 1097 1102 1107 1124 1146 1158 1176 1191 1236 1243 1258 1272 1275 1308 1318 1327 1331 1350 1355 1356 1364 1370 1404 1410 1414 1421 1422 1429 1433 1445 1448 1459 1484 2667 2685 2875 2909 2911 2917 2936 2960 2964 2974 2981 3008 3018 3027 3045 3050 3052 3062 3069 3091 3093 3172", "to_the_nearest_spectators_Å": ["H34–O(l) 2.24", "H4–O(l) 2.31", "H29–C(l) 2.37"], "structure_Å": "Ru1 0.00 0.00 0.57; C2 4.53 -0.25 2.34; H3 5.40 -0.07 1.69; H4 4.39 -1.33 2.47; H5 4.79 0.17 3.33; C6 3.30 0.42 1.81; C7 3.39 1.80 1.40; H8 4.40 2.23 1.34; C9 2.31 2.72 1.65; H10 2.56 3.78 1.76; C11 1.05 2.25 2.10; C12 0.06 3.25 2.67; H13 0.05 4.13 1.97; C14 -1.37 2.74 2.78; H15 -2.04 3.56 3.07; H16 -1.46 1.96 3.56; H17 -1.72 2.32 1.83; C18 0.57 3.80 4.01; H19 -0.12 4.56 4.39; H20 0.64 2.99 4.75; H21 1.56 4.27 3.91; C22 0.89 0.85 2.38; H23 0.16 0.62 3.17; C24 1.99 -0.06 2.18; H25 1.94 -1.06 2.63; C26 -2.21 -1.05 2.12; H27 -2.44 -0.01 2.35; C28 -3.35 -1.93 1.80; H29 -4.34 -1.53 2.07; C30 -3.20 -3.35 2.06; H31 -4.14 -3.89 2.28; C32 -2.01 -3.77 2.88; H33 -2.21 -3.49 3.93; H34 -1.87 -4.85 2.87; C35 -0.75 -3.05 2.40; H36 0.14 -3.34 2.98; H37 -0.55 -3.41 1.36; C38 -0.96 -1.57 2.41; H39 -0.31 -1.00 3.06; Ru(s) -0.69 1.24 -1.62; Ru(s) 0.66 -1.20 -1.61; Ru(s) -1.95 -1.02 -0.84; Ru(s) 1.26 2.30 -0.24; Ru(s) 2.58 -0.11 -0.19; Ru(s) 3.87 2.11 -1.00; Ru(s) -4.43 -0.82 -0.04; Ru(s) -3.21 -3.17 -0.05; O(l) -0.28 -6.37 2.47; O(l) 4.48 -3.63 2.64; C(l) -4.94 0.68 1.48"}}, "notes": ["In RPBE the reactant lies above the free molecule at this structure, so barriers and rates from that state mean little there."], "doubts": ["The barrier to getting through the layer from the gas has no estimate here, and may be what limits this step.", "Some of these results are doubtful; see the notes after them."], "notes_on_the_results": {"doubts": ["Ru(cymene)(chd)* has a ring that lies on the surface, and holds its Ru by only one carbon, so it's well on the way to splitting.", "Ru(cymene)(chd)* on the clean face has a ring that lies on the slab, and holds its Ru by only one carbon, so it's well on the way to splitting."]}, "run_times": ["a search for a fragment's layers with the learned potential PET-MAD (170 atoms): 7,143 s on 16 vCPUs (AMD EPYC).", "anneals by molecular dynamics, and relaxations with a learned potential, and not DFT (120 atoms): 60 s on one shared H100.", "relaxations with a learned potential, and not DFT (120 atoms): 2 s on one shared H100.", "rev-vdW-DF2 relaxation of a slab in our DFT code, 4 runs (120 atoms): 551 to 918 s each on 16 vCPUs (AMD EPYC, Intel Xeon).", "rev-vdW-DF2 single point on a slab in our DFT code, with a search for lower electronic states, 3 runs (120 to 159 atoms): 83 to 1,564 s each on 16 vCPUs (Intel Xeon).", "a search for a fragment's poses with the learned potential PET-MAD (139 atoms): 2,611 s on 16 vCPUs (AMD EPYC).", "a search for a step's saddles with the learned potential PET-MAD, 2 runs (139 to 159 atoms): 2,301 to 4,667 s each on 16 vCPUs (AMD EPYC, Intel Xeon).", "a search for a fragment's poses among spectators with the learned potential PET-MAD (159 atoms): 1,974 s on 16 vCPUs (AMD EPYC).", "rev-vdW-DF2 search for a saddle and its ends in our DFT code, with the learned potential PET-MAD choosing the steps (159 atoms): 2,645 s on 16 vCPUs (AMD EPYC).", "r²SCAN+rVV10 single point on a slab in our DFT code, with a search for lower electronic states, 2 runs (120 to 159 atoms): 438 to 1,995 s each on 16 vCPUs (AMD EPYC, Intel Xeon).", "optB88-vdW single point on a slab in our DFT code, with a search for lower electronic states, 2 runs (120 to 159 atoms): 137 to 231 s each on 16 vCPUs (AMD EPYC, Intel Xeon).", "RPBE single point on a slab in our DFT code, with a search for lower electronic states, 2 runs (120 to 159 atoms): 59 to 81 s each on 16 vCPUs (AMD EPYC).", "rev-vdW-DF2 force constants of an adsorbate by finite differences in our DFT code, 7 runs (159 atoms): 1,189 to 3,184 s each on 16 vCPUs (AMD EPYC, Intel Xeon)."]}